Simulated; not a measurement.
{"formula": "Li3Zn2SbO6", "space_group": "C2/m", "property": "point defect", "of": {"defect": "O vacancy", "site": ["O", "4i", 0.263, 0, 0.7284]}, "method": {"name": "HSE06 supercell at one k-point, with the atoms held where r²SCAN left them after a search in PBEsol, and corrected for its size", "program": "VASP 6.6.1, with our DFT code for the band gap and the permittivities, and pydefect 0.10.1 for the correction", "known_error": "Seven anion vacancies' levels were 0.5 eV from measured ones on average."}, "notes": ["VASP then ran HSE06 on three of the defect's structures and on the perfect cell, with the atoms held. Those are the states that were stable in r²SCAN or might become so, and the hybrid hasn't tested any other charge. The valence-band top is the perfect cell's highest level, moved by r²SCAN's step from its k-point to the true top, and the gap of 4.5 eV is HSE06's by our DFT code. These values leave out spin–orbit coupling, which hardly changes the ground state's gap.", "The remaining notes are on the crystal's structure and ground state.", "The gap in r²SCAN is typically 20 to 30% too narrow, by our tests."], "caution": "Some of these results are doubtful; see the notes after them.", "structure": {"cell": {"a": 5.246, "b": 9.035, "c": 5.181, "beta": 110.21}, "sites": [["Li", "2a", 0, 0, 0], ["Li", "4g", 0, 0.329, 0], ["Zn", "4h", 0, 0.1664, 0.5], ["Sb", "2d", 0, 0.5, 0.5], ["O", "4i", 0.263, 0, 0.7284], ["O", "8j", 0.235, 0.3425, 0.7356]], "relaxed_in": "r²SCAN", "starting_structure": "a calculated one from the Materials Project"}, "values": {"host_band_gap_eV": 4.55, "stable_charges": [2, 0], "further_charges_may_be_stable": true, "transition_levels": [{"charges": "+2/0", "above_valence_band_eV": 2.3, "below_conduction_band_eV": 2.25}]}, "ground_state": {"method": "r²SCAN", "program": "our DFT code", "energy_above_hull_meV_per_atom": 13, "magnetic_order": "none"}, "notes_on_the_results": {"notes": ["Charges from +2 to 0 were calculated, in a supercell of 96 atoms whose images lie 10.4 Å apart. There, at one mean-value k-point, away from Γ, VASP relaxed seven defect structures with PBEsol, and then, with r²SCAN, the best at each charge that the defect held. A relaxation stops, often at its first step in the second functional, once it is predicted to gain under 4 meV more in the first or 8 meV in the second, and that gain is counted. One that runs out of steps may have up to 50 meV left. The size correction (after Kumagai and Oba) uses a static permittivity of 14 to 25 by axis. Of two sites it is on the one that is lowest at a charge of +2, by 0.24 eV in PBEsol. Its other charges were started only there, and on another site its levels may differ.", "As the Fermi level rises through the gap, the defect's charge goes from +2 to 0. (+2/0) lies 2.30 eV above the valence-band top and 2.25 eV below the conduction-band bottom. It takes more than one electron at once, but there the charge +1 lies 0.04 eV higher, so near that a negative U isn't shown. No negative state was found to be stable in the gap.", "Counting from the valence-band top, the study from r²SCAN's energies, in the same gap, has (+2/+1) at 2.25 eV; (+1/0) at 2.32 eV.", "At a charge of +2, its nearest Sb (at first 1.99 Å away) moves about 0.2 Å outwards, its 2 nearest Zn (at first 2.11 Å away) move about 0.15 Å outwards, and its 3 nearest Li (at first 2.17 to 2.29 Å away) move about 0.25 Å outwards. At a charge of 0, its nearest Sb (at first 1.99 Å away) moves about 0.25 Å inwards, its 2 nearest Zn (at first 2.11 Å away) move about 0.1 Å outwards, and its 3 nearest Li (at first 2.17 to 2.29 Å away) move about 0.25 Å outwards.", "No run was made at a negative charge, since the search stops where PBEsol shows no level of the defect's own for more electrons, so such a state isn't ruled out.", "HSE06 often makes so wide a gap too narrow, by a few tenths of an eV or, in the widest, by over 2 eV, so levels may lie further from one edge or both than is given, and one just inside the true gap may be missed."]}, "run_times": {"this_property": ["Our DFT code, r²SCAN single point (12 atoms, 100 k-points): 9 s on 4 vCPUs (AMD EPYC).", "Our DFT code, HSE06 single point with band energies (12 atoms, 40 k-points, bands at 2 k-points): 23 s on 16 vCPUs (AMD EPYC).", "Our DFT code, r²SCAN single point with band energies (12 atoms, 180 k-points, bands at 4 k-points): 12 s on 4 vCPUs (AMD EPYC).", "Our DFT code, r²SCAN DFPT Γ-point phonons, permittivity and Born charges with their ground state (12 atoms, 100 k-points, further k-points of its own for the field's response): 21 s on 16 vCPUs (AMD EPYC).", "pydefect, finite-size charge corrections, 9 runs: 2 to 3 s each on 4 vCPUs, summing to 19 s.", "Its runs, timed or not, include those on the perfect crystal, and the semilocal search for the defect's structures."]}}